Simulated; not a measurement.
{"formula": "Sc5ZrIn3", "space_group": "P6_3/mcm", "property": "a calculation that gave no result", "of": {"calculation": "magnetocrystalline anisotropy", "settings": {"functional": "r2SCAN", "self-consistent": false}}, "method": {"name": "magnetocrystalline anisotropy, for the crystal as relaxed in r²SCAN", "program": "dft"}, "notes": ["The remaining notes are on the crystal's structure and ground state.", "r²SCAN can give a metal moments that are too large, or that the real one lacks, and can choose the wrong order."], "structure": {"cell": {"a": 8.717, "c": 6.265}, "sites": [["Sc", "4d", "1/3", "2/3", 0], ["Sc", "6g", 0.323, 0, 0.25], ["Zr", "2b", 0, 0, 0], ["In", "6g", 0.6588, 0, 0.25]], "relaxed_in": "r²SCAN", "starting_structure": "a calculated one from the Alexandria database"}, "ground_state": {"method": "r²SCAN", "program": "dft", "energy_above_hull_meV_per_atom": 0, "magnetic_order": "ferrimagnetic"}, "notes_on_the_results": {"notes": ["The anisotropy is not settled, since the spins' response to spin–orbit coupling could not be solved."]}, "run_times": {"this_calculation": ["r²SCAN single point with force-theorem magnetic anisotropy, stopped by an error (18 atoms, 96 k-points, spin-polarised): 66 s on 16 vCPUs (AMD EPYC)."]}}